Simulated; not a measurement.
{"formula": "CdNiRhF6", "space_group": "P-31c", "property": "electric field gradients and quadrupole couplings", "method": {"name": "r²SCAN+U (U = 2.4 eV on Ni)", "program": "our DFT code", "known_error": "In our tests on 74 crystals, none a known magnet or with a U, 83 quadrupole couplings lay typically 10% from the measured ones, but small ones can be far off, and in four salts with nearly degenerate d orbitals Fe's Mössbauer splittings were mostly 1.6 to 3 times too large."}, "notes": ["The gradients are for atoms at rest. Vzz is the tensor's principal value of largest size. A coupling is the size of eQVzz/h, for the isotope's tabulated quadrupole moment Q (Stone, IAEA, INDC(NDS)-0833, 2021).", "The gradient at Ni is less sure than the known error says. In our repeats of gradients over 0.3 × 10²¹ V/m² that passed our other checks, our DFT code's and VASP's sizes differed by over a quarter at 17 of 48 sites of Ni and 12 of 44 of Ir, against 4% of all others.", "The remaining notes are on the crystal's structure and ground state.", "r²SCAN+U can choose the wrong magnetic order, or give one to a crystal that really has none."], "caution": "The crystal's structure or ground state is in some doubt; see the notes after the results.", "values": {"sites": {"Cd": {"Vzz_1e21_V_per_m2": 5.51, "asymmetry": 0.16}, "Ni": {"Vzz_1e21_V_per_m2": -1.52, "asymmetry": 0.05, "Vzz_axis": "towards a neighbouring F", "isotope": "61Ni", "quadrupole_coupling_size_MHz": 5.96, "highest_NQR_line_MHz": 2.98}, "Rh": {"Vzz_1e21_V_per_m2": 20.1, "asymmetry": 0.32}, "F": {"Vzz_1e21_V_per_m2": -11.0, "asymmetry": 0.76}}}, "structure": {"cell": {"a": 5.374, "c": 9.466}, "sites": [["Cd", "2b", 0, 0, 0], ["Ni", "2c", "1/3", "2/3", 0.25], ["Rh", "2d", "2/3", "1/3", 0.25], ["F", "12i", 0.0187, 0.3541, 0.1338]], "relaxed_in": "r²SCAN+U (U = 2.4 eV on Ni)", "starting_structure": "a calculated one from the Alexandria database"}, "ground_state": {"method": "r²SCAN+U", "program": "our DFT code", "energy_above_hull_meV_per_atom": 132, "magnetic_order": "ferrimagnetic", "kind_of_order_is_decided_in_this_method": false}, "notes_on_the_results": {"notes": ["By Löwdin's projections, Ni's d orbitals hold 8.19 electrons, and dxy + dx²−y² − (dxz + dyz)/2 − dz² is 0.00, with z along the axis of Vzz. These counts move charge from anions to cations, so they compare only between sites with like neighbours, and to about 0.03 electron. A positive imbalance makes Vzz more positive, but uneven p orbitals, which aren't counted, often outweigh it.", "The gradients are those of the magnetic state, whose order, uneven filling of the orbitals or slight distortion can give a site a gradient or an asymmetry that the structure's symmetry forbids. Where it makes a site's atoms differ, the largest is given. Vzz runs from −11.0 to −9.1 at F. An NQR line leaves out the hyperfine field of that order, which would split it.", "The remaining notes are on the crystal's structure and ground state.", "The magnetic order is undecided, since the lowest states are too close to rank with confidence.", "The gap depends on the order: in r²SCAN+U and on the same k-points, another state, with opposed spins and no net moment, has a gap that is 0.12 eV wider.", "A distortion to a lower symmetry strains the crystal by up to 2.6% and shifts atoms by up to 0.07 Å, which is averaged out in the structure that is given.", "The crystal has moments on Rh, which has no U, and in our tests on such compounds the gap in r²SCAN+U was typically a third of HSE06's.", "The ground state leaves out spin–orbit coupling, which is strong on Rh, and can change or remove the moments, and with them the order and any gap."]}, "run_times": {"this_property": ["Our DFT code, r²SCAN+U single point with electric field gradients (36 atoms, 90 k-points, spin-polarised): 2.2 min on 16 vCPUs (Intel Xeon).", "Our DFT code, r²SCAN+U single point (36 atoms, 90 k-points, spin-polarised): 2.9 min on 16 vCPUs (Intel Xeon).", "Together these used 82 vCPU-minutes."]}}